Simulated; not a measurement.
{"formula": "BaEuCu2S2F2", "space_group": "P4mm", "property": "magnetic ground state among collinear orders", "method": {"name": "r²SCAN", "program": "dft", "known_error": "On compounds whose moments are Eu's in our tests, it told rightly whether a magnet has a net moment or is an antiferromagnet in 40 of 65, gave a net moment to 25 of the 51 antiferromagnets, and gave moments to all 6 that have no magnetic order. Its competing phases and elements may have used any of our builds. Put on one zero, their energies agreed within 0.13 meV per atom in nine of ten, but about one magnetic run in fifty ended in another state."}, "notes": ["The moments are spins alone, and a site's is that within a sphere whose radius is about 0.4 of its atom's shortest bond.", "r²SCAN can make the volume of a compound of divalent Eu 5% too small.", "r²SCAN puts europium's filled 4f states too high, so the real gap may be much wider than r²SCAN's."], "caution": "Some of these results are doubtful; see the notes after them.", "structure": {"cell": {"a": 3.995, "c": 8.841}, "sites": [["Ba", "1a", 0, 0, 0], ["Eu", "1b", 0.5, 0.5, 0.3542], ["Cu", "2c", 0.5, 0, 0.663], ["S", "1a", 0, 0, 0.5125], ["S", "1b", 0.5, 0.5, 0.8183], ["F", "2c", 0.5, 0, 0.1904]], "relaxed_in": "r²SCAN", "starting_structure": "a calculated one from the Open Quantum Materials Database"}, "values": {"magnetic_order": "ferromagnetic", "kind_of_order_is_decided_in_this_method": false, "net_moment_μB_per_formula_unit": 7.0, "magnetisation_T": 0.58, "site_moments_μB": {"Eu": 6.72}, "list_of_orders": [{"order": "parallel spins", "energy_meV_per_magnetic_atom": 0}, {"order": "spins opposed in none of the Eu–Eu pairs at 4.00 Å and all at 8.84 Å", "energy_meV_per_magnetic_atom": 0.1}, {"order": "spins opposed in all of the Eu–Eu pairs at 4.00 Å and none at 8.84 Å", "energy_meV_per_magnetic_atom": 0.2}, {"order": "spins opposed in all of the Eu–Eu pairs at 4.00 Å and all at 8.84 Å", "energy_meV_per_magnetic_atom": 0.3}]}, "ground_state": {"method": "r²SCAN", "program": "dft", "energy_above_hull_meV_per_atom": 47}, "notes_on_the_results": {"notes": ["By their coarse meshes of k-points, the list's energies can be several meV off.", "The magnetic order is undecided, since the lowest states are too close to rank with confidence. One of them has opposed spins and no net moment, and the values are for another.", "This is the lowest state found from six collinear starts. The list's distances and energies, per Eu, are from rougher runs with fewer k-points, on the structure relaxed from parallel spins. With the full k-points, and relaxed only where that promised a gain, the best other state lies 0.1 meV per Eu higher. In the rougher runs, an opposed order at +0.3 meV per Eu has a gap in r²SCAN that is 0.06 eV wider than parallel spins'. The list leaves out further states, from +1.3 up."]}}